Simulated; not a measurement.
{"material": "amorphous Si₂N₂O", "defect": "electrons trapped by the film itself, singly and as a closed-shell pair", "method": "These results are calculated by density functional theory, in the hybrid HSE06 unless a key names another functional. The film is modelled by 6 periodic cells, with no surface, which were chosen from 32 for a low energy, a wide gap and few dangling bonds. First the learned potential PET-MAD-S 1.6 quenched 1 from the melt at about 60 K/ps, with springs to keep hot anions from pairing; learned NEP potentials quenched 5 from the melt at about 4 K/ps and a chosen density, with springs against gas molecules, and the learned PET-MAD-S 1.6 annealed those. r²SCAN then aged each by keeping whichever of over 100 local disturbances lowered it, and r²SCAN+rVV10 relaxed it to zero stress. Plain r²SCAN then relaxed its atoms once more. Each site is one cell, with the deepest trap that was found in it at each charge. A pair can lie elsewhere than a single carrier, or switch several bonds, so U needn't be one trap's. Our plane-wave PAW DFT code relaxed each charge at fixed volume and spin, first in r²SCAN (500 eV) from distorted starts and from the neighbouring charges' structures, and then in HSE06 (450 eV) from the best of those, at the k-point (¼, ¼, ¼), with Γ too for the band edges. Spin–orbit coupling and zero-point motion are left out. Charged cells have Kumagai and Oba's correction, and vertical levels that of Gake et al., both in our own code, with the film's dielectric constants from perturbation theory in r²SCAN, at Γ in one to three of its cells.", "known_error": "In our tests, mostly on vacancies, H and main-group guests in oxides and nitrides, a site's thermodynamic level in HSE06 moved by 0.05 eV in VASP at the same structures (root mean square), by 0.2 in a cell four times as large, and by 0.2 with 60% more starts, which moved a mean of six sites by 0.1. Most hardly moved, and a few by 1 eV or more. Those starts moved HSE06's vertical levels by 0.4 eV, and formation energies in both HSE06 and r²SCAN by 0.2, apart from two sites in Si₃N₄. Where we compared them, HSE06's gaps of such cells lay from about 1.5 eV under measured ones (SiO₂ and AlN) to about 1 over (Nb₂O₅), so whether a level near an edge is in a real film's gap isn't settled.", "check_against_measurements": "We found no measured level of an identified defect in an amorphous nitride. In HSE06, eleven vertical levels in amorphous oxides were 0.9 eV from measured absorption, photoemission and detrapping energies (root mean square), which misses our bar of 0.6, though an absorption also has the attraction that these leave out. The error in a change was 1.2 eV, against 2.1 for predicting none. HSE06's thermodynamic levels in two silicate glasses failed against redox potentials in melts: under 80% of pairs were in order, and changes were worse than predicting none. A melt compensates each charge and these cells don't, and the errors follow the defect's charge, by about 1 eV for each unit.", "definitions": "A level is the Fermi level at which two relaxed charges are equal in energy, whatever barrier lies between them. A vertical level keeps the atoms of its first charge, and has no attraction between electron and hole. Each method's edges are its own highest filled and lowest empty levels of the same cell with nothing added. They can be tail states, and they and the film's own traps can lie on the miscoordinated atoms that a fast quench leaves. U is the level at which a charge gains an electron less that at which it loses one. A carrier counts as spread if under about half of it lies in a sphere of 15 atoms' volume. So small a cell can't hold a shallow, hydrogen-like state. A state with no unpaired electron is spin-restricted. Each method has its own state of each charge, which is the lowest that it found, except that one with a spread carrier has to be 0.7 eV lower to count. Charges that weren't tried can be lower, as the film itself can trap further carriers. A bond is any contact within 0.45 Å of the covalent radii's sum that no third atom bridges at over 80°. An atom's spin or share is that in its Voronoi cell.", "charges_tried": ["0", "−1", "−2"], "site": "3 of 6", "the_host_cells_atoms_by_number_of_bonds_in_r2scan": {"N": {"2": 1, "3": 42, "4": 1}, "O": {"2": 22}, "Si": {"4": 44}}, "structure_before_relaxing_made_from_the_r2scan_host": {"lattice_angstrom": [[10.882, 0.043, 0.028], [0.043, 10.531, -0.112], [0.028, -0.112, 10.928]], "positions_angstrom": {"N1": [3.54, 1.75, 7.59], "N2": [4.37, 1.35, 4.31], "N3": [6.91, 5.54, 5.62], "N4": [8.77, 7.48, 9.7], "N5": [7.25, 0.51, 3.97], "N6": [9.35, 7.92, 1.51], "N7": [2.83, 6.59, 3.69], "N8": [6.58, 8.0, 3.61], "N9": [4.87, 3.47, 5.88], "N10": [1.33, 0.74, 10.61], "N11": [2.66, 8.43, 6.0], "N12": [3.5, 10.51, 1.54], "N13": [9.22, 5.3, 0.28], "N14": [0.47, 10.29, 5.78], "N15": [8.69, 10.05, 10.65], "N16": [6.85, 6.48, 1.31], "N17": [10.92, 7.11, 3.71], "N18": [3.89, 5.09, 1.37], "N19": [2.04, 6.16, 10.32], "N20": [1.95, 9.88, 8.11], "N21": [6.34, 1.31, 6.62], "N22": [5.47, 5.63, 9.98], "N23": [1.88, 7.98, 1.6], "N24": [10.77, 5.55, 8.6], "N25": [2.93, 4.0, 3.85], "N26": [4.69, 7.68, 1.34], "N27": [8.09, 1.67, 8.77], "N28": [4.8, 7.43, 5.56], "N29": [6.72, 2.89, 4.08], "N30": [7.58, 9.65, 8.17], "N31": [2.05, 2.85, 5.73], "N32": [10.25, -0.04, 8.55], "N33": [5.35, 5.42, 3.75], "N34": [8.02, 5.11, 8.52], "N35": [9.54, 5.86, 6.01], "N36": [0.86, 2.49, 1.92], "N37": [0.3, 8.65, 10.29], "N38": [3.69, 9.12, 3.49], "N39": [1.55, 3.73, 10.6], "N40": [7.3, 3.44, 10.73], "N41": [10.88, 4.27, 4.09], "N42": [4.73, 9.72, 7.41], "N43": [5.84, 3.13, 8.7], "N44": [8.96, 3.05, 2.29], "O45": [6.29, 0.71, 10.39], "O46": [0.34, 7.77, 7.07], "O47": [1.95, 0.72, 3.89], "O48": [6.03, 8.27, 9.91], "O49": [2.86, 8.91, 10.51], "O50": [10.34, 1.63, 4.09], "O51": [3.95, 7.26, 8.25], "O52": [1.28, 5.48, 6.0], "O53": [9.19, 1.22, 6.46], "O54": [0.64, 2.01, 7.7], "O55": [7.22, 1.41, 1.57], "O56": [8.78, 5.78, 3.1], "O57": [8.95, 8.87, 4.18], "O58": [8.04, 3.49, 6.53], "O59": [10.03, 2.57, 10.71], "O60": [1.28, 5.42, 1.89], "O61": [6.84, 9.31, 5.75], "O62": [6.55, 7.17, 7.9], "O63": [6.74, 9.43, 1.44], "O64": [3.84, 0.51, 9.84], "O65": [0.08, 9.72, 2.98], "O66": [2.2, 4.15, 8.12], "Si67": [9.97, 5.73, 4.25], "Si68": [1.35, 4.88, 9.32], "Si69": [1.69, 7.78, 10.83], "Si70": [1.44, 6.79, 2.74], "Si71": [4.1, 8.18, 6.9], "Si72": [7.39, 8.16, 8.93], "Si73": [6.05, 1.45, 4.75], "Si74": [6.26, 7.97, 1.94], "Si75": [8.14, 5.13, 6.73], "Si76": [8.88, 3.58, 0.58], "Si77": [2.27, 5.05, 0.65], "Si78": [10.57, 2.9, 3.01], "Si79": [2.83, 0.15, 0.1], "Si80": [5.19, 6.1, 0.76], "Si81": [2.08, 2.7, 7.38], "Si82": [3.43, 8.73, 1.81], "Si83": [6.05, 4.27, 4.82], "Si84": [6.04, 6.73, 4.68], "Si85": [7.97, 2.02, 7.12], "Si86": [0.76, 10.09, 9.39], "Si87": [3.78, 5.25, 3.12], "Si88": [1.28, 9.05, 6.69], "Si89": [0.08, 6.16, 6.92], "Si90": [3.43, 7.88, 4.6], "Si91": [3.47, 0.17, 8.29], "Si92": [5.33, 7.04, 9.05], "Si93": [7.73, 2.02, 2.98], "Si94": [10.62, 0.82, 7.11], "Si95": [6.78, 2.12, 9.77], "Si96": [1.5, 4.24, 4.89], "Si97": [6.36, 10.09, 7.05], "Si98": [6.67, 4.49, 9.46], "Si99": [7.17, 0.12, 0.64], "Si100": [3.39, 0.25, 3.37], "Si101": [0.43, 0.3, 4.22], "Si102": [3.54, 2.79, 4.89], "Si103": [10.03, 8.44, 3.06], "Si104": [8.55, 6.32, 1.54], "Si105": [0.7, 2.42, 0.31], "Si106": [5.05, 2.54, 7.3], "Si107": [9.27, 5.8, 9.52], "Si108": [8.68, 0.1, 9.11], "Si109": [9.56, 8.53, 10.86], "Si110": [7.42, 9.37, 4.25]}}, "gap_in_hse06_ev": 4.23, "gap_in_r2scan_ev": 3.28, "levels": [{"charges": "0/−1", "above_valence_edge_in_hse06_ev": 3.57, "below_conduction_edge_in_hse06_ev": 0.66, "above_valence_edge_in_r2scan_ev": 2.81}, {"charges": "−1/−2", "above_valence_edge_in_hse06_ev": 2.51, "below_conduction_edge_in_hse06_ev": 1.72, "above_valence_edge_in_r2scan_ev": 1.91}, {"charges": "0/−2", "above_valence_edge_in_hse06_ev": 3.04, "below_conduction_edge_in_hse06_ev": 1.19, "above_valence_edge_in_r2scan_ev": 2.36}], "vertical_levels": [{"from_charge": "−1", "to_charge": "0", "above_valence_edge_in_hse06_ev": 1.91, "below_conduction_edge_in_hse06_ev": 2.32}, {"from_charge": "−1", "to_charge": "−2", "above_valence_edge_in_hse06_ev": 5.43, "below_conduction_edge_in_hse06_ev": -1.2, "notes_on_hse06": ["Here it lies within the conduction band."]}, {"from_charge": "−2", "to_charge": "−1", "above_valence_edge_in_hse06_ev": 0.59, "below_conduction_edge_in_hse06_ev": 3.65}], "u_by_charge_in_hse06_ev": {"−1": -1.06}, "states_in_hse06": [{"charge": "0", "unpaired_electrons": 0, "lowest_of_the_charges_tried_at_fermi_levels": "below 3.04 eV", "unpaired_electrons_tried_in_either_method": [0], "starts": {"HSE06": 1, "r²SCAN": 3}, "largest_force_ev_per_angstrom": 0.01}, {"charge": "−1", "unpaired_electrons": 1, "carriers": "bound", "correction_included_in_hse06_ev": 0.29, "atoms_with_most_spin": [{"atom": "Si93", "spin": 0.57, "bonds": "O at 1.65, N at 1.79, N at 1.80, N at 2.19 Å"}], "other_minima": [{"uncorrected_energy_over_this_in_hse06_ev": 0.15, "unpaired_electrons": 1}, {"uncorrected_energy_over_this_in_hse06_ev": 0.24, "unpaired_electrons": 1}, {"uncorrected_energy_over_this_in_hse06_ev": 0.62, "unpaired_electrons": 1}], "unpaired_electrons_tried_in_either_method": [1], "starts": {"HSE06": 6, "r²SCAN": 11}, "largest_force_ev_per_angstrom": 0.025, "relaxed_positions_of_atoms_that_moved_over_0.15_angstrom": {"N5": [6.97, 0.28, 3.97], "N44": [9.02, 3.22, 2.26], "O50": [10.51, 1.76, 4.17], "O55": [7.37, 1.41, 1.65], "O61": [6.89, 9.12, 5.87], "Si93": [7.97, 2.01, 3.07], "Si110": [7.33, 9.27, 4.32]}}, {"charge": "−2", "unpaired_electrons": 0, "carriers": "bound", "lowest_of_the_charges_tried_at_fermi_levels": "above 3.04 eV", "correction_included_in_hse06_ev": 0.93, "shortest_new_or_shortened_unbridged_contacts_between_the_films_cations": ["Si78–Si93 at 2.30 Å"], "trapped_pairs": [{"what": "a pair of electrons", "mainly_on": [{"atom": "N36", "share": 0.27, "bonds": "Si at 1.62, Si at 1.64 Å"}, {"atom": "N44", "share": 0.16, "bonds": "Si at 1.68, Si at 1.70, Si at 1.81 Å"}, {"atom": "Si93", "share": 0.16, "bonds": "O at 1.67, N at 1.70, N at 1.78, Si at 2.30 Å"}, {"atom": "Si78", "share": 0.12, "bonds": "N at 1.64, O at 1.65, N at 1.79, Si at 2.30 Å"}]}], "unpaired_electrons_tried_in_either_method": [0], "starts": {"HSE06": 1, "r²SCAN": 21}, "largest_force_ev_per_angstrom": 0.018, "relaxed_positions_of_atoms_that_moved_over_0.15_angstrom": {"N2": [4.38, 1.44, 4.2], "N5": [6.93, 0.18, 3.93], "N13": [9.29, 5.47, 0.06], "N30": [7.5, 9.75, 8.27], "N34": [7.97, 5.22, 8.42], "N36": [0.51, 2.38, 2.02], "N40": [7.28, 3.57, 10.51], "N44": [8.37, 4.14, 1.87], "O45": [6.41, 0.93, 10.73], "O47": [2.02, 0.59, 3.95], "O50": [10.63, 1.63, 4.5], "O55": [7.87, 1.52, 1.8], "O56": [8.75, 6.04, 3.33], "O61": [6.96, 9.1, 5.91], "O66": [2.12, 4.06, 8.21], "Si73": [6.11, 1.41, 4.52], "Si76": [8.82, 3.83, 0.29], "Si78": [10.42, 2.77, 3.32], "Si93": [8.17, 2.77, 2.86], "Si98": [6.61, 4.55, 9.31], "Si99": [7.41, 0.29, 0.87], "Si101": [0.51, 0.19, 4.32], "Si104": [8.48, 5.92, 1.65], "Si105": [0.57, 2.42, 0.4], "Si107": [9.24, 5.95, 9.41], "Si110": [7.36, 9.24, 4.34]}}]}